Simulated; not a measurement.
{"formula": "NH4La(SO4)2", "space_group": "P2_1/m", "property": "Seebeck coefficient against doping and temperature", "of": {"carriers": "holes"}, "method": {"name": "Boltzmann equation at a constant relaxation time, on HSE06's bands with spin–orbit coupling", "program": "The DFT code and BoltzTraP2 26.3.1", "known_error": "In our only tests with gaps over 1 eV in r²SCAN, on three oxides and TiCoSb, whose gaps reach 2.2 eV, it fell short of all 14 measured coefficients, typically by a third. Our tests had bands that were fitted to HSE06's levels at fewer k-points. Our checks add no k-points between the lines that a note describes, so a value can occasionally be off by several times what they show, above all where many bands cross near an edge, as in a supercell."}, "notes": ["Each mass is that of one parabolic band with as many holes and the same conductivity or Seebeck coefficient.", "The values without an axis are for grains of all orientations side by side. In so low a symmetry the axes are the conductivity's principal ones, which are found anew at each doping and temperature.", "While one sign of carrier conducts, the coefficient depends on how the relaxation time changes with energy, and not on its length. The second set of values has scattering in proportion to the density of states, which in doped crystals missed measurements by more, nearly always falling short, and sometimes had the wrong sign.", "Doping only moves the Fermi level in the static crystal's bands, which is crude at 10²¹ per cm³. Phonon drag and polarons are left out, and whether the crystal can be so doped or so heated isn't calculated.", "The remaining notes are on the crystal's structure and ground state.", "The gap in r²SCAN is typically 20 to 30% too narrow, by our tests."], "caution": "Some of these results are doubtful; see the notes after them.", "values": {"net_doping_per_cm3": [1e+18, 1e+19, 1e+20, 1e+21], "seebeck_coefficient_microvolt_per_K": {"300 K": [769, 570, 374, 191], "600 K": [853, 654, 456, 260], "900 K": [890, 691, 493, 295]}, "seebeck_coefficient_with_scattering_by_density_of_states_microvolt_per_K": {"300 K": [677, 479, 284, 117], "600 K": [822, 624, 427, 242], "900 K": [877, 679, 481, 286]}, "seebeck_coefficient_by_axis_microvolt_per_K": {"best conducting": {"300 K": [744, 546, 350, 170], "600 K": [888, 689, 491, 296], "900 K": [913, 715, 516, 318]}, "second": {"300 K": [784, 586, 391, 215], "600 K": [829, 631, 433, 237], "900 K": [870, 672, 473, 276]}, "third": {"300 K": [791, 593, 395, 192], "600 K": [820, 621, 422, 221], "900 K": [857, 659, 461, 263]}}, "conductivity_over_relaxation_time_1e18_per_ohm_m_s": {"300 K": [0.0026, 0.025, 0.25, 2.2], "600 K": [0.0016, 0.016, 0.16, 1.5], "900 K": [0.0013, 0.013, 0.13, 1.3]}, "conductivity_over_relaxation_time_by_axis_1e18_per_ohm_m_s": {"best conducting": {"300 K": [0.0033, 0.033, 0.32, 2.6], "600 K": [0.0021, 0.021, 0.21, 2.0], "900 K": [0.002, 0.02, 0.2, 1.9]}, "second": {"300 K": [0.0026, 0.026, 0.26, 2.3], "600 K": [0.0017, 0.017, 0.17, 1.6], "900 K": [0.0012, 0.012, 0.12, 1.2]}, "third": {"300 K": [0.0017, 0.017, 0.17, 1.6], "600 K": [0.001, 0.01, 0.099, 0.91], "900 K": [0.00069, 0.0069, 0.069, 0.64]}}, "fermi_level_below_the_valence_band_top_eV": {"300 K": [-0.17, -0.11, -0.05, 0.02], "600 K": [-0.4, -0.28, -0.17, -0.04], "900 K": [-0.65, -0.47, -0.3, -0.11]}, "conductivity_mass_in_electron_masses": {"300 K": [11, 11, 11, 13], "600 K": [18, 18, 18, 19], "900 K": [22, 22, 22, 22]}, "seebeck_mass_in_electron_masses": {"300 K": [8.4, 8.4, 8.5, 8.9], "600 K": [8.1, 8.1, 8.1, 8.0], "900 K": [7.2, 7.2, 7.1, 7.0]}, "highest_power_factor_over_relaxation_time_1e10_W_per_m_K2_s": {"300 K": 7.9, "600 K": 10, "900 K": 11}, "doping_at_that_power_factor_per_cm3": {"300 K": 1e+21, "600 K": 1e+21, "900 K": 1e+21}, "seebeck_coefficient_at_that_power_factor_microvolt_per_K": {"300 K": 191, "600 K": 260, "900 K": 295}, "gap_of_these_bands_eV": 7.5}, "structure": {"cell": {"a": 7.118, "b": 5.442, "c": 9.283, "beta": 98.46}, "sites": [["N", "2e", 0.1899, 0.25, 0.2043], ["H", "2e", 0.182, 0.25, 0.3134], ["H", "2e", 0.3306, 0.25, 0.1886], ["H", "4f", 0.1221, 0.0982, 0.1571], ["La", "2e", 0.2992, 0.25, 0.726], ["S", "2e", 0.6943, 0.25, 0.0702], ["S", "2e", 0.7768, 0.25, 0.5675], ["O", "2e", 0.566, 0.25, 0.9316], ["O", "2e", 0.5866, 0.25, 0.1972], ["O", "2e", 0.5962, 0.25, 0.6276], ["O", "2e", 0.9364, 0.25, 0.6894], ["O", "4f", 0.1852, 0.5268, 0.9178], ["O", "4f", 0.2127, 0.5267, 0.521]], "relaxed_in": "r²SCAN", "starting_structure": "a calculated one from the Materials Project"}, "ground_state": {"method": "r²SCAN", "program": "dft", "energy_above_hull_meV_per_atom": 0, "magnetic_order": "none"}, "notes_on_the_results": {"notes": ["The holes are so heavy that they may hop rather than move in bands, which the calculation assumes.", "HSE06's levels were calculated at every k-point. A rough fit to them, from r²SCAN's bands, served only to choose the first of those k-points.", "The bands have a gap of 7.50 eV, against a gap of 5.26 eV in r²SCAN with spin–orbit coupling. HSE06 places f bands only roughly, so these results would be unreliable if the narrow f bands of La lay near a band edge, which this calculation doesn't tell.", "Within 0.3 eV of their top, the valence bands have maxima at the zone-boundary point k = (0.5, 0, 0) (one valley), at the zone-boundary point k = (0, 0, 0.5) (one valley, 0.06 eV lower), at the zone-boundary point k = (0.5, 0.5, −0.5) (one valley, 0.07 eV lower), at a point near k = (0.22, 0, 0.4) (2 valleys, 0.09 eV lower) and further off at other points. Here k is in the reciprocal axes of the conventional cell. Valleys with a barrier of under 15 meV between them count as one. Where two bands cross, the interpolation can make the crossing look like a valley.", "The sums count the calculated bands' states within 1.2 eV of the band edges, with BoltzTraP2's limit on the Fermi function's argument (fd._FD_XMAX) set to 60. For the second set, our script finds the mean squared velocity at each energy in bins of 0.005 meV, on up to eight randomly shifted k-meshes.", "BoltzTraP2 interpolated the bands from 229 k-points that symmetry leaves distinct, and misses further points near the edges by about 1 meV. The crystal's lattice planes lie up to 9.2 Å apart, so each k-point near a band edge was put on a line of 12 across the zone, at right angles to those planes. As a check, the sums were repeated with lines of half as many, and with a Fourier series that is smoother from one line to the next, each time with other random shifts. That changes the given tables of Seebeck coefficients and conductivities by 2% or less, with a coefficient's size taken as at least 86 μV/K and at most 500.", "The highest power factor is sought among the dopings of 10¹⁷ to 10²¹ per cm³ that give the coefficient the carriers' own sign, and leave the Fermi level within 0.5 eV of the gap. At 300, 600 and 900 K it is still rising at one of those limits."]}, "run_times": {"this_property": ["r²SCAN+SOC single point with band energies, 4 runs (32 atoms, 36 k-points): from 17 s (bands at 6 k-points) to 53 s (bands at 39 k-points) on 16 vCPUs (AMD EPYC), summing to 2.4 min.", "Gaussian-process model of a hybrid's correction to the bands, 4 runs: 1 to 2 s each on 4 vCPUs (AMD EPYC), summing to 7 s.", "HSE06+SOC single point with band energies, 4 runs (32 atoms, 12 k-points, light settings): from 77 s (bands at 9 k-points) to 97 s (bands at 12 k-points) on 32 vCPUs (AMD EPYC), summing to 5.8 min.", "HSE06+SOC single point with band energies, 5 runs (32 atoms, 12 k-points, light settings): from 4.4 min (bands at 50 k-points) to 22 min (bands at 56 k-points) on 32 vCPUs, summing to 70 min.", "BoltzTraP2, band interpolation and Boltzmann transport, 3 runs (32 atoms, 30 bands): from 50 s (118 irreducible k-points) to 55 s (229 irreducible k-points) on 4 vCPUs (Intel Xeon), summing to 2.6 min.", "BoltzTraP2, band interpolation and search for valleys (32 atoms, 30 bands, 53 irreducible k-points): 3 s on 4 vCPUs (Intel Xeon).", "Together these used 41 vCPU-hours."]}}